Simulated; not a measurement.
{"formula": "La3Y2", "space_group": "R-3m", "property": "Bader charges", "method": {"name": "r²SCAN, with Bader's analysis of the density", "program": "our DFT code", "known_error": "In our tests on over 100 crystals, our DFT code's and VASP's mean charges of an element differed by 0.01 e in the median, and by about 0.3 e at most, in perchlorates, where our DFT code's match a calculation with all the electrons."}, "notes": ["Sites are numbered by element in the order of the structure's list, and are given only where an element's atoms differ by 0.05 e or more.", "A Bader charge is not an oxidation state: in a salt it's usually smaller, and in an alloy it also counts how the atoms share the space.", "Our own script averages the atoms' charges, and gives any maximum of the density on a bond between two like atoms of a non-metal or metalloid to those atoms.", "The remaining notes are on the crystal's structure and ground state.", "r²SCAN can give a metal moments that are too large, or that the real one lacks, and can choose the wrong order."], "caution": "Some of these results are doubtful; see the notes after them.", "structure": {"cell": {"a": 3.735, "c": 45.076}, "sites": [["La", "3a", 0, 0, 0], ["La", "6c", 0, 0, 0.2008], ["Y", "6c", 0, 0, 0.3995]], "relaxed_in": "r²SCAN", "starting_structure": "a calculated one from the Alexandria database"}, "values": {"mean_charges_e": null}, "ground_state": {"method": "r²SCAN", "program": "our DFT code", "energy_above_hull_meV_per_atom": 13, "magnetic_order": "ferromagnetic", "kind_of_order_is_decided_in_this_method": false}, "notes_on_the_results": {"notes": ["A run for this analysis departs from the ground state's: a moment differs by 0.72 μB. So one of the two isn't converged, or they are in different states. For that reason its figures, which follow, don't count as the crystal's values.", "Bader charges, in e, as each element's mean: La −0.02 and Y +0.04.", "The density has maxima away from the nuclei, whose 0.03 electrons per formula unit belong to no atom.", "Where an element's atoms differ, their charges by site are: La1 −0.05 and La2 +0.00.", "The atoms' regions have mean volumes, in Å³, of: La 37.4 and Y 34.5.", "The remaining notes are on the crystal's structure and ground state.", "In its magnetic order, a distortion shifts atoms by up to 0.02 Å, which is averaged out in the structure that is given."]}, "run_times": {"this_property": ["Our DFT code, r²SCAN single point with Bader charges, 2 runs (5 atoms, 675 k-points, spin-polarised): 4.4 to 4.5 min each on 4 vCPUs (AMD EPYC)."]}}